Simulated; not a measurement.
{"formula": "Ag5Bi2F12", "space_group": "C2/m", "property": "magnetic ordering temperature, exchange couplings and magnons", "method": {"name": "r²SCAN fit to collinear orders' energies, with a classical Monte Carlo", "program": "The DFT code and UppASD 6.0.2", "known_error": "Our tests had too few crystals with such spins to give its error."}, "notes": ["These values belong to the calculated collinear order, which may well not be the real one, and another order would have others.", "The couplings are from the energies of collinear orders, with the relaxed crystal held. 10 runs were made, in cells of up to 38 atoms. The k-meshes have 36 to 48 points.", "The Curie–Weiss temperature is much rougher than an ordering temperature, and can have the wrong sign where couplings compete.", "A coupling's neighbours are the number of such pairs that an atom of its first site has, on average.", "With the same couplings, quantum spins S would have mean-field and Curie–Weiss temperatures (S + 1)/S times as large as these classical ones.", "An element's sites are numbered as they come in the structure.", "The values leave out spin–orbit coupling.", "The remaining notes are on the crystal's structure and ground state.", "r²SCAN can choose the wrong magnetic order, or give one to a crystal that really has none."], "caution": "Some of these results are doubtful; see the notes after them.", "values": {"curie_temperature_K": 9.4, "mean_field_temperature_K": 21, "curie_weiss_temperature_K": 21, "model_keeps_the_order": true, "magnon_bandwidth_meV": 18, "mean_spins_with_what_they_induce_μB": {"Ag1": 1.0}, "chief_couplings": [{"pair": "Ag1–Ag1", "distance_Å": 5.5, "neighbours": 4, "J_meV": 1.14}, {"pair": "Ag1–Ag1", "distance_Å": 7.58, "neighbours": 2, "J_meV": 0.39}]}, "structure": {"cell": {"a": 7.981, "b": 7.58, "c": 9.079, "beta": 95.97}, "sites": [["Ag", "2a", 0, 0, 0], ["Ag", "4i", 0.3126, 0, 0.1668], ["Ag", "4i", 0.3135, 0, 0.8475], ["Bi", "4h", 0, 0.2416, 0.5], ["F", "4i", -0.0847, 0, 0.3635], ["F", "4i", 0.4566, 0, 0.6419], ["F", "8j", 0.1052, 0.2209, -0.1067], ["F", "8j", 0.2692, 0.3125, 0.6388]], "relaxed_in": "r²SCAN", "starting_structure": "a calculated one from the Alexandria database"}, "ground_state": {"method": "r²SCAN", "program": "dft", "energy_above_hull_meV_per_atom": 78, "magnetic_order": "ferromagnetic", "kind_of_order_is_decided_in_this_method": false}, "notes_on_the_results": {"notes": ["They are fitted to E = −Σ J e·e over pairs of unit vectors, so a positive J favours parallel spins. There are 3 couplings, out to 9.1 Å, which take in those of longer bonds. Of the couplings, 1 is too small to tell from none, and taken as none. The fit has no separate term for one bond within that reach, at 7.98 Å, so its coupling is either missing or taken in by others. The fit misses the energies by 0.12 meV per spin, where those energies span 4.7 meV per spin. So large a misfit could hide weak couplings that matter, so the results are rough. Divalent silver is like divalent copper, for which KCuF₃ came out over four times too warm, and it has hardly been tested here.", "All of one atom's couplings add up to: Ag1 +5.34 meV.", "In the model this order is stable against every small turn, so no spiral, canting or other order lies lower.", "In one direction its order has next to no stiffness, since its layers or chains are hardly coupled or since couplings cancel, and a lone layer or chain of such spins never quite orders. So the Monte Carlo's figure is only an estimate: the temperature at which the order spreads across the finite sample that was simulated, or across one of its layers. Whether and where the real crystal orders would depend on its anisotropy and on quantum fluctuations, which are left out.", "The magnons are from linear spin-wave theory without anisotropy, and some spins twist almost freely, at least in one direction, so no stiffness is given for the long waves.", "The remaining notes are on the crystal's structure and ground state.", "The crystal's relaxation moved far from the starting structure.", "The magnetic order is undecided, since the lowest states are too close to rank with confidence.", "The gap depends on the order: in r²SCAN and on the same k-points, another state, with opposed spins and no net moment, has a gap that is 0.06 eV wider.", "Without a U, the gap in r²SCAN of a compound with moments on an open d shell can be several times too narrow."]}, "run_times": {"this_property": ["r²SCAN single point, 10 runs (38 atoms, spin-polarised): from 16 s (36 k-points) to 41 s (48 k-points) on 16 vCPUs (AMD EPYC), summing to 4.5 min.", "UppASD, classical Heisenberg Monte Carlo temperature scan with the model's ground state and spin waves (1 spin and 3 couplings per cell, supercells of some thousands of spins): 30 s on 16 vCPUs (AMD EPYC).", "Together these used 81 vCPU-minutes."]}}